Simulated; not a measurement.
{"formula": "ZnMoO4", "space_group": "P-1", "property": "the electronic and static permittivities, Born charges and optical vibrations at Γ", "method": {"name": "the dielectric response, starting from the crystal as relaxed in revPBE", "program": "our DFT code", "run_in": "revPBE", "as_run": ["Our DFT code calculated the response to a field and the vibrations at Γ by perturbation theory in revPBE, for the relaxed crystal."], "by_quantity": ["birefringence: revPBE, of the electrons alone, at long wavelengths; in size", "refractive index: revPBE, of the electrons alone, at long wavelengths"], "in_general": "Perturbation theory gives the electronic permittivity and, except in most magnets, the Born charges. Where it can't take the ground state's functional, another stands in. Harmonic vibrations give the ions' part. Against measurements, r²SCAN's electronic permittivity was typically 5% off (HSE06's 2%), at worst 31% high or 66% low, and the top frequency 3%. Across 120 crystals, r²SCAN's static permittivity was typically 4% off below 20, and 21% above. Our DFT code gives the electrons' response and force constants. A repeat uses VASP. Our own scripts take slopes where runs give only forces or Berry phases, impose symmetry and sum rules, find the modes, and apply Gonze and Lee's formulas."}, "notes": ["Our DFT code calculated the response to a field and the vibrations at Γ by perturbation theory in revPBE, for the relaxed crystal."], "values": {"electronic_permittivity": 3.49, "static_permittivity": 9.7, "refractive_index": 1.869, "birefringence": 0.093, "lowest_optical_vibration_at_Γ_in_cm⁻¹": 47, "highest_vibration_at_Γ_without_the_longitudinal_shift_in_cm⁻¹": 952, "highest_vibration_at_Γ_with_the_longitudinal_shift_in_cm⁻¹": 963}, "structure": {"cell": {"a": 7.132, "b": 8.614, "c": 10.178, "alpha": 99.82, "beta": 105.73, "gamma": 102.4}, "sites": [["Zn", "2i", 0.0329, 0.1263, 0.2842], ["Zn", "2i", 0.2498, 0.6889, 0.9097], ["Zn", "2i", 0.4641, 0.2701, 0.5318], ["Mo", "2i", 0.016, 0.2733, 0.6289], ["Mo", "2i", 0.2995, 0.4097, 0.1559], ["Mo", "2i", 0.5007, 0.0271, 0.2429], ["O", "2i", 0.0233, 0.1112, 0.7169], ["O", "2i", 0.0577, 0.2742, 0.1489], ["O", "2i", 0.139, 0.2507, 0.4929], ["O", "2i", 0.1351, 0.4635, 0.7512], ["O", "2i", 0.239, 0.7372, 0.4545], ["O", "2i", 0.2456, 0.5543, 0.0598], ["O", "2i", 0.2651, 0.8545, 0.7714], ["O", "2i", 0.3418, 0.9076, 0.0783], ["O", "2i", 0.363, 0.1516, 0.3241], ["O", "2i", 0.447, 0.3006, 0.0841], ["O", "2i", 0.4414, 0.5137, 0.3341], ["O", "2i", 0.4357, 0.1061, 0.6514]], "relaxed_in": "revPBE", "starting_structure": "a measured one from the Crystallography Open Database"}, "notes_on_the_results": {"notes": ["Electronic permittivity ε∞, with the ions held: principal values of 3.32, 3.50 and 3.67, with a mean of 3.49. Well below the gap and above the vibrations, the mean gives a refractive index of 1.869, and the birefringence is 0.093.", "Born charges in e, as means over directions, with their range over an element's sites: Zn +2.68 to +3.21, Mo +3.52 to +3.95, O −2.05 to −1.41.", "Static permittivity, with the ions free and the cell held: principal values of 7.93, 8.67 and 12.6, with a mean of 9.74. Of the 6.24 that the ions add to the mean, 1.54 comes from the vibration at 124 cm⁻¹ (kinetic energy 61% Zn, 24% O and 15% Mo), 0.64 from that at 127 cm⁻¹ (77% Zn, 12% O and 11% Mo) and 0.56 from that at 142 cm⁻¹ (44% Zn, 44% O and 12% Mo). The polar vibrations' mean frequency, weighted by what each adds and taken over inverse squares, is 153 cm⁻¹. That leaves out those under 83 cm⁻¹, which together add only 0.08.", "Optical vibrations at Γ, without the longitudinal shift, run from 47 to 952 cm⁻¹, and number 105. The lowest one's kinetic energy is 45% Mo, 33% O and 22% Zn, and the highest one's 90% O and 10% Mo. With the field that a long polar wave brings, the highest frequency in any direction is 963 cm⁻¹."]}, "run_times": {"this_calculation": ["Our DFT code, revPBE DFPT Γ-point phonons, permittivity and Born charges with their ground state (36 atoms, 24 k-points, 24-point k-mesh for the density and further k-points of its own for the field's response): 88 s on 16 vCPUs (AMD EPYC)."]}}